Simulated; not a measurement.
{"property": "binding energies and charge levels of a defect pair", "host": "cuprite Cu₂O", "formula": "Cu2O", "space_group": "Pn-3m", "defect": "Na on a site of Cu next to an interstitial H", "symbol": "Na_Cu–H_i", "method": "The defects' values and the gaps are calculated by DFT, and not measured. The main ones are the hybrid HSE06's, with r²SCAN's beside them where those were obtained. The program is the DFT code, a plane-wave PAW code, at 420 eV, with one mean-value k-point in each supercell. In every functional the cell is held at r²SCAN's lattice, and the host's sites and the distances between them are r²SCAN's. At each charge r²SCAN relaxed many starts in the small cell (sites, bonds made or broken, spins and random moves), and the best of those in the main cell. HSE06 then relaxed the best few at the charges that might be stable, with further starts where a carrier might settle on one atom. Charged cells have Kumagai and Oba's correction (Phys. Rev. B 89, 195205), by our own code, with the static permittivity. Band edges are the perfect crystal's in the same functional, a hybrid's from a coarse mesh plus r²SCAN's change to a fine one, and they aren't shifted to the measured gap. As a check of the size, r²SCAN's lowest structures were relaxed again in the large cell. There is no spin–orbit coupling, dispersion term or vibrational energy. Each run's spin is collinear and fixed. Open shells with no net spin were tried only on dangling bonds in a covalent crystal, or where some moments had turned over by themselves. Holes on separate anions were mostly tried only with parallel spins, so their net spin is undecided.", "known_error": "Against 60 measured levels of pairs, most of them in Si and none a deep one in an oxide, this method's HSE06 missed by 0.09 eV on average and by at most 0.42, so close levels or spins may be in the wrong order, and 14 of the 60 came out metastable or at or beyond a band's edge. Against 18 measured binding energies HSE06 missed by 0.21 eV on average and by at most 0.74, nearly always binding too strongly. Other functionals' values weren't checked against measurements. Levels in wide-gap oxides and nitrides are probably less sure, since they move with the share of exact exchange. The large cell moved about 95% of r²SCAN's levels and bindings by 0.09 eV or less, though it tends to move a layered host's further. Searching 61 defects again, with three times the random moves, found a lower state in HSE06 for 5 of them, by 0.2 to 0.5 eV, and at 7 of 183 stable charges.", "definitions": "The two parts are nearest neighbours of their kinds of site, and an interstitial lies beside its partner or on an atom beside it. A binding energy is the separate parts' energy less the pair's, so it's positive where they attract. At a fixed charge the parts share it in the cheapest way that their counted states allow, which may leave a hole (h⁺) or an electron (e⁻) to the crystal. At a given Fermi level each has its own stable charge, and electrons come and go at that level. A neutral defect is the lowest of its neutral state and its charged ones with their carriers given to the crystal, at the band's edge or self-trapped. Each charge has the lowest sites, shape and spin that were found for it, so a level may join states on unlike sites. Levels are thermodynamic. Stable charges, structures and unlabelled values are HSE06's. A level at or just beyond an edge is of a localised state, and may lie inside the real gap, above all where HSE06's is too narrow. Another functional's values are for the same charges, from its own valence band, and may lie outside its own gap. They're left out where no such state was obtained in it, or its lowest isn't counted. A state isn't counted if a carrier has over 30% of its weight spread on the far half of the atoms, so shallow, hydrogen-like levels are missing, and such a donor or acceptor shows as charged across the gap. Nor is one in which the host breaks down at an extreme charge, by joining its anions with more holes than the parts bring or by further atoms leaving their sites, though most that have a milder charge's shape do count, as do most pairs with v_O at +2. Such states weren't searched in full. A state's energy is its cell's less the perfect cell's, with its electrons exchanged at the valence band's top and no reservoir for its atoms. Its nearest atoms are in Å from its middle. An atom's moment is the spin in its share of the cell, which can be a neighbour's dangling bond's. A small v is a vacancy.", "notes_with_values_in_HSE06_unless_they_name_another_method": ["Some of these results are doubtful; see the notes after them."], "band_gap_eV": {"HSE06": 2.03, "r2SCAN": 0.79}, "binding_energies": {"at_fixed_charge": [{"reaction": "Na_Cu(0) + H_i(+1) → Na_Cu–H_i(+1)", "binding_eV": {"HSE06": 0.48, "r2SCAN": 0.09, "r2SCAN_in_the_large_cell": 0.05}}, {"reaction": "Na_Cu(0) + H_i(0) → Na_Cu–H_i(0)", "binding_eV": {"HSE06": 0.15, "r2SCAN": 0.15, "r2SCAN_in_the_large_cell": 0.14}}, {"reaction": "Na_Cu(0) + H_i(-1) → Na_Cu–H_i(-1)", "binding_eV": {"HSE06": 0.15, "r2SCAN": 0.14, "r2SCAN_in_the_large_cell": 0.15}}], "by_fermi_level_in_HSE06": [{"fermi_level": "the valence band's top", "reaction": "Na_Cu(0) + H_i(+1) → Na_Cu–H_i(+1)", "binding_eV": {"HSE06": 0.48}}, {"fermi_level": "mid-gap", "reaction": "Na_Cu(0) + H_i(0) → Na_Cu–H_i(+1) + e⁻", "binding_eV": {"HSE06": 0.17}}, {"fermi_level": "the conduction band's bottom", "reaction": "Na_Cu(0) + H_i(-1) → Na_Cu–H_i(-1)", "binding_eV": {"HSE06": 0.15}}], "between_neutral_defects_in_HSE06": {"binding_eV": {"HSE06": 0.15}, "with_their_carriers_in_the_crystal": []}}, "stable_charges_in_HSE06": [1, 0, -1], "charge_transition_levels": [{"transition": "(+1/0)", "above_valence_band_eV": {"HSE06": 1.03, "r2SCAN": 0.05, "r2SCAN_in_the_large_cell": 0.02}, "below_conduction_band_in_HSE06_eV": 1.0}, {"transition": "(0/-1)", "above_valence_band_eV": {"HSE06": 1.55, "r2SCAN": 0.85, "r2SCAN_in_the_large_cell": 0.86}, "below_conduction_band_in_HSE06_eV": 0.48}], "parts_alone": {"Na_Cu": {"stable_charges_in_HSE06": [0], "charge_transition_levels": []}, "H_i": {"stable_charges_in_HSE06": [1, 0, -1], "charge_transition_levels": [{"transition": "(+1/0)", "above_valence_band_eV": {"HSE06": 0.7, "r2SCAN": 0.11, "r2SCAN_in_the_large_cell": 0.11}, "below_conduction_band_in_HSE06_eV": 1.33}, {"transition": "(0/-1)", "above_valence_band_eV": {"HSE06": 1.55, "r2SCAN": 0.84, "r2SCAN_in_the_large_cell": 0.87}, "below_conduction_band_in_HSE06_eV": 0.48}]}}, "states": [{"method": "HSE06", "charge": 1, "stable_for_fermi_levels_eV": [0.0, 1.03], "net_spin_μB": 0, "structure": "One Na lies between the sites, with 4 O at 2.15 to 2.40 Å, 1 H at 2.16 Å and 4 Cu at 2.53 to 2.79 Å. One H lies between the sites, with 1 O at 0.97 Å. A 2-fold site of Cu is empty, 1.29 Å from the Na and 1.10 Å from the H. Those two atoms are 2.16 Å apart. Of the host's other atoms, these have drawn together: Cu–Cu from 3.00 to 2.40 Å.", "energy_eV": {"HSE06": 5120.868}, "of_which_Kumagai_Oba_correction_eV": 0.127, "nearest_atoms": ["Na 0.26 0.58 0.93", "H -0.45 -0.29 -0.92", "O -0.86 0.56 -1.14", "O 1.28 -1.31 0.99", "Cu -2.11 -0.27 -2.32", "O 1.21 2.73 1.03", "O -0.85 0.79 3.06", "Cu 0.23 1.71 -2.20", "Cu 0.18 2.42 2.68", "Cu 0.18 -2.43 -2.15"], "next_state_found": {"method": "HSE06", "higher_by_eV": {"HSE06": 0.07}, "net_spin_μB": 0, "structure": "One Cu lies between the sites, with 2 O at 1.86 to 1.94 Å, 1 H at 2.41 Å and 5 Cu at 2.41 to 2.55 Å. One H lies between the sites, with 1 O at 0.97 Å. One Na lies on a 2-fold site of Cu, with 2 O at 2.12 to 2.18 Å. A 2-fold site of Cu is empty, 1.76 Å from the Cu, 0.65 Å from the H and 2.92 Å from the Na."}}, {"method": "HSE06", "charge": 0, "stable_for_fermi_levels_eV": [1.03, 1.55], "net_spin_μB": 1, "structure": "One H lies between the sites, with 3 Cu at 1.71 to 1.80 Å. One Na lies on a 2-fold site of Cu, with 2 O at 2.12 to 2.13 Å and 1 H at 2.23 Å. Those two atoms are 2.23 Å apart. Its largest moments, in μB, are 0.25 on Cu, 0.20 on Cu, 0.18 on Cu and 0.15 on H.", "energy_eV": {"HSE06": 5121.896}, "of_which_Kumagai_Oba_correction_eV": 0, "nearest_atoms": ["H -0.65 0.65 -0.63", "Na 0.65 -0.65 0.63", "Cu -1.48 -0.58 -1.50", "Cu -1.38 1.75 0.57", "Cu 0.57 1.74 -1.39", "O 1.78 0.71 1.80", "O -0.57 -1.90 -0.59", "O -0.36 3.01 -0.37"], "next_state_found": {"method": "HSE06", "higher_by_eV": {"HSE06": 0.38}, "net_spin_μB": 1, "structure": "One Na lies 0.67 Å from a 2-fold site of Cu, with 2 O at 2.11 to 2.14 Å, 1 H at 2.62 Å and 2 Cu at 2.68 to 2.74 Å. One H lies between the sites, with 1 O at 0.97 Å. Those two atoms are 2.62 Å apart. Of the host's other atoms, these have drawn together: Cu–Cu from 3.00 to 2.50 Å and Cu–Cu from 3.00 to 2.38 Å. Of the host's other atoms, these have drawn apart: Cu–O from 1.84 to 3.05 Å. Its largest moments, in μB, are 0.20 on Cu, 0.14 on Cu and 0.14 on Cu."}}, {"method": "HSE06", "charge": -1, "stable_for_fermi_levels_eV": [1.55, 2.03], "net_spin_μB": 0, "structure": "One H lies between the sites, with 3 Cu at 1.75 to 1.78 Å and 1 Na at 2.08 Å. One Na lies on a 2-fold site of Cu, with 1 H at 2.08 Å and 2 O at 2.13 to 2.15 Å. Those two atoms are 2.08 Å apart.", "energy_eV": {"HSE06": 5123.448}, "of_which_Kumagai_Oba_correction_eV": 0.26, "nearest_atoms": ["H -0.57 -0.58 -0.64", "Na 0.57 0.58 0.64", "Cu -1.50 -1.49 0.53", "Cu 0.49 -1.41 -1.77", "Cu -1.42 0.51 -1.77", "O 1.75 1.76 -0.68", "O -0.64 -0.61 1.96", "O -0.43 -0.42 -3.16"], "next_state_found": {"method": "HSE06", "higher_by_eV": {"HSE06": 0.05}, "net_spin_μB": 0, "structure": "One H lies between the sites, with 3 Cu at 1.59 to 1.83 Å. One Na lies 0.30 Å from a 2-fold site of Cu, with 1 H at 2.11 Å and 2 O at 2.14 to 2.16 Å. Those two atoms are 2.11 Å apart."}}], "search": {"charges_tried": [-3, -2, -1, 0, 1], "r2SCAN_relaxations_in_the_small_cell": 363, "r2SCAN_relaxations_in_the_main_cell": 37, "HSE06_relaxations": 13}, "host_crystal": {"lattice": "relaxed in r²SCAN", "primitive_cell_Å": ["4.2457 0.0000 0.0000", "0.0000 4.2457 0.0000", "0.0000 0.0000 4.2457"], "atoms_Å": ["Cu 0.0000 0.0000 0.0000", "Cu 0.0000 2.1228 2.1228", "Cu 2.1228 2.1228 0.0000", "Cu 2.1228 0.0000 2.1228", "O 1.0614 1.0614 1.0614", "O 3.1842 3.1842 3.1842"], "static_permittivity_in_r2SCAN_xx_yy_zz": [9.2, 9.2, 9.2], "supercells": {"small": {"atoms": 72, "nearest_image_Å": 10.4}, "main": {"atoms": 120, "nearest_image_Å": 12.7, "matrix": [[-2, 1, 2], [2, -2, 1], [2, 1, 2]], "k_point": [0.23, -0.23, 0.25]}, "large": {"atoms": 240, "nearest_image_Å": 15.9}}}, "notes_on_the_results": {"notes_with_values_in_HSE06_unless_they_name_another_method": ["Na_Cu–H_i(-1) was, in r²SCAN, 0.21 eV lower with its parts further apart, which isn't counted.", "H_i(-1) has more of the host's atoms off their sites than at +1, so its further carriers may be held by the rearranged host as much as by the defect."]}, "run_times": ["search of many r²SCAN relaxations, four at a time, in the small cell, 8 runs (72 to 73 atoms): 1,163 to 2,668 s each on 16 vCPUs (AMD EPYC).", "r²SCAN relaxation, in the main cell, 38 runs: 56 to 307 s each on 8 vCPUs (AMD EPYC, Intel Xeon).", "HSE06 band edges, in the primitive cell (6 atoms): 10 s on 32 vCPUs (AMD EPYC).", "r²SCAN band edges, in the primitive cell, 2 runs (6 atoms): 4 to 7 s each on 32 vCPUs (AMD EPYC).", "HSE06 relaxation, in the main cell, 14 runs: 5 to 23 s each on one H100.", "r²SCAN relaxation, in the large cell, 4 runs: 5 to 9 s each on one H100."]}